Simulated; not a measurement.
{"formula": "CsThTe2Br", "space_group": "P2_1/m", "property": "relaxed structure and formation energy", "method": {"name": "r²SCAN+rVV10", "program": "our DFT code"}, "notes": ["A learned potential took the relaxation's first steps, and DFT finished it. No distortion of lower symmetry was looked for, except any that an order of spins or orbitals brings, so the crystal may be unstable against one.", "The values with spin–orbit coupling rest on a further run, with no atom moved. All the others leave it out. In our tests on ThN and ThTe, the coupling raised the formation energy by 0.01 eV per atom in our DFT code, but by 0.06 and 0.03 in VASP.", "The hull is built from a list of measured and predicted phases of these elements, in the same method. Most of those were relaxed by a learned potential and then loosely by DFT, which in a few left the potential's cell as it was.", "In our tests the cohesive energies of Th to Cm missed by up to 1 eV per atom.", "A label such as Te1 counts that element's sites, in the structure's order.", "The formation energy is relative to bcc Cs, fcc Th, trigonal Te and solid Br₂.", "Our list of phases has no other structure of this formula, so none was compared.", "Thorium has no stable isotope, so this crystal is radioactive.", "The gap in r²SCAN+rVV10 is typically 20 to 30% too narrow, by our tests."], "caution": "Some of these results are doubtful; see the notes after them.", "values": {"formation_energy_eV_per_atom": -1.631, "energy_above_hull_meV_per_atom": 48, "cohesive_energy_eV_per_atom": 4.35, "band_gap_eV": 1.88, "gap_is_direct": false, "least_direct_gap_eV": 2.1, "density_g_per_cm3": 5.38, "volume_Å3_per_atom": 43.2, "magnetic_order": "none", "formation_energy_with_spin_orbit_eV_per_atom": -1.629, "band_gap_with_spin_orbit_eV": 1.8, "least_direct_gap_with_spin_orbit_eV": 1.86, "dimensions_of_bonding": 3, "is_polar": false, "nearest_neighbours_Å": {"Th–Br": 2.82, "Th–Te": 3.07, "Cs–Br": 3.55}, "neighbours": {"Cs": "2 Br at 3.55 Å and 5 Te (1 at 3.86, 2 at 3.90 and 2 at 3.95 Å) [1 more Br at 4.52 Å]", "Th": "1 Br at 2.82 Å and 5 Te (2 at 3.07 and 3 at 3.20 Å) [ThBrTe₅ octahedron, angles 86 to 97°]", "Te1": "2 Th at 3.07 Å (97° apart) and 3 Cs (1 at 3.86 and 2 at 3.90 Å)", "Te2": "3 Th at 3.20 Å and 2 Cs at 3.95 Å", "Br": "1 Th at 2.82 Å and 2 Cs at 3.55 Å"}, "lowest_mixture_of_other_formulas": [{"formula": "ThTe2", "space_group": "Pnma", "share_of_atoms": 0.6, "formation_energy_eV_per_atom": -1.425, "structure_is_by_analogy": true}, {"formula": "CsBr", "space_group": "Pm-3m", "share_of_atoms": 0.4, "formation_energy_eV_per_atom": -2.06, "structure_is_from": "the Materials Project"}], "energy_above_that_mixture_meV_per_atom": 48}, "structure": {"cell": {"a": 9.989, "b": 4.578, "c": 9.903, "beta": 107.45}, "sites": [["Cs", "2e", 0.2077, 0.25, 0.2954], ["Th", "2e", 0.3496, 0.25, 0.8084], ["Te", "2e", 0.6114, 0.25, 0.3825], ["Te", "2e", 0.6777, 0.25, 0.9753], ["Br", "2e", 0.0558, 0.25, 0.6818]], "relaxed_in": "r²SCAN+rVV10", "before_relaxation": {"source": "a calculated one from the Alexandria database", "space_group": "P2_1/m", "cell": {"a": 10.186, "b": 4.618, "c": 10.347, "beta": 104.91}, "sites": [["Cs", "2e", 0.2372, 0.25, 0.3183], ["Th", "2e", 0.3383, 0.25, 0.831], ["Te", "2e", 0.6388, 0.25, 0.3613], ["Te", "2e", 0.6589, 0.25, 0.9544], ["Br", "2e", 0.0501, 0.25, 0.7706]]}}, "notes_on_the_results": {"notes": ["The crystal's relaxation moved far from the starting structure.", "Through its 5 Te and 1 Br, Th shares edges with 4 Th. That count leaves out Cs.", "No moments survive from a start with parallel spins.", "The band gap is indirect, from the zone-boundary point k = (0.5, 0, −0.5) to Γ. The least direct gap lies at Γ. Here k is in the reciprocal axes of the conventional cell."], "on_the_method": {"known_error": "On compounds with a large volume per atom in our tests, it missed measured formation enthalpies by 0.06 eV per atom and volumes by 1.7% on average. Its competing phases and elements may have used any of our builds. Put on one zero, their energies agreed within 0.13 meV per atom in nine of ten, but about one magnetic run in fifty ended in another state."}}, "run_times": {"relaxation_and_ground_state": ["The learned potential PET-MAD, first guess at the structure, which DFT may not use (10 atoms): 15 s on 4 vCPUs (AMD EPYC).", "Our DFT code, r²SCAN+rVV10 single point, 2 runs (10 atoms): 13 s (16 k-points) and 29 s (24 k-points, spin-polarised) on 4 vCPUs (Intel Xeon).", "Our DFT code, r²SCAN+rVV10 relaxation, 3 runs (10 atoms): from 7 s (30 k-points, 4 steps) to 33 s (24 k-points, 14 steps) on 16 vCPUs (Intel Xeon), summing to 52 s.", "Our DFT code, r²SCAN+rVV10 single point with band energies, 2 runs (10 atoms, 30 k-points): 7 s (bands at 69 k-points) and 14 s (bands at 35 k-points) on 16 vCPUs.", "Our DFT code, r²SCAN+rVV10+SOC single point with band energies (10 atoms, 16 k-points, bands at 12 k-points): 13 s on 16 vCPUs (Intel Xeon).", "Together these used 27 vCPU-minutes."]}}